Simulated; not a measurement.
{"formula": "Sc4RuPd3", "space_group": "P4/mmm", "property": "optical response and colour of a metal", "method": {"name": "r²SCAN", "program": "dft", "known_error": "In our tests on 21 metals, its reflectance near 633 nm missed the measured one by 4 percentage points in the median, but by 19 to 28 in copper, TiN and AuAl₂, and in an earlier test by 38 in VN."}, "notes": ["The spectrum is that of independent particles, without local fields or spin–orbit coupling. The free electrons' damping isn't calculated, but taken as 0.1 eV. The transitions between bands are smeared by 0.1 eV, and their lifetimes, which would smooth peaks and dips, are left out.", "A reflectance is a flat surface's at normal incidence, and the colour is that of its mirror reflection in daylight. They and ε are means over polarisations. The film is free-standing and has that mean ε, and the sunlight is AM1.5G. The sphere is far smaller than the wavelength, and a value for a range is a mean over photon energy. The dip is the lowest clear local minimum from 390 to 750 nm, and its place is only rough.", "The lowest plasmon is taken as the first energy at which ε₁ rises through zero with an ε₂ under 2, or under 5 if that zero is sharp. The strongest peak of energy loss can lie far higher. Over 8 eV ε₁ often grazes zero, so the plasmon can be many eV wide, and another zero could have counted. Its energy hasn't been tested against measurement."], "values": {"unscreened_plasma_energy_of_free_electrons_eV": 5.43, "least_unscreened_plasma_energy_over_polarisations_eV": 5.0, "polarisation_of_plasmon_and_onset": "along c", "lowest_plasmon_eV": 10.98, "interband_onset_eV": null, "reflectance_percent": {"450 nm": 33, "550 nm": 44, "633 nm": 55, "650 nm": 56}, "permittivity_at_633_nm": {"ε1": -4.2, "ε2": 10}, "dip_in_reflectance": {"wavelength_nm": 410, "reflectance_percent": 32}, "interband_ε2": {"0.5 eV": 57, "0.75 eV": 39, "1 eV": 22, "1.25 eV": 16, "1.5 eV": 12, "2 eV": 9.6, "3 eV": 7.5, "5 eV": 13}, "plasmonic_quality_−ε1/ε2_at_633_nm": 0.41, "colour_CIELAB": {"L*": 73, "a*": 5, "b*": 14, "C*": 15}, "sunlight_absorbed_by_an_opaque_piece_percent": 40, "daylight_through_a_10_nm_film_percent": 44, "width_of_hyperbolic_range_eV": 0.0, "absorption_of_a_small_sphere_in_water_um2_per_um3": {"400 to 700 nm": 24, "700 to 1350 nm": 6.5}, "mean_interband_ε2_from_800_to_2500_nm": 27}, "structure": {"cell": {"a": 3.256, "c": 13.159}, "sites": [["Sc", "2g", 0, 0, 0.1164], ["Sc", "2g", 0, 0, 0.3732], ["Ru", "1c", 0.5, 0.5, 0], ["Pd", "1d", 0.5, 0.5, 0.5], ["Pd", "2h", 0.5, 0.5, 0.2484]], "relaxed_in": "r²SCAN", "starting_structure": "a calculated one from the Alexandria database"}, "ground_state": {"method": "r²SCAN", "program": "dft", "energy_above_hull_meV_per_atom": 6, "magnetic_order": "none"}, "notes_on_the_results": {"notes": ["The free electrons' plasma energy is 5.43 eV (5.0 across c and 6.2 along c). The plasmon is given for light polarised along c, where the crystal conducts best. That polarisation's ε₁ first rises through zero at 2.41 eV, but with an ε₂ of 4.9 that is too damped to count as a plasmon. With such a loss a zero counts only if its width is under a fifth of its energy, and this one's width is 0.76 eV. The lowest zero that is sharp, or has little loss, is the plasmon at 10.98 eV.", "Up to 8 eV, the mean ε₂ of the transitions between bands has a local peak of 15 at 4.7 eV. For light polarised along c, the ε₂ of the transitions between bands is already over 1 at 0.3 eV, the lowest energy that is looked at, so no onset is given. A clear window, in which it stays under 1 just above the plasmon, is looked for only where the plasmon lies under 5 eV.", "At 633 nm, depending on the polarisation, it reflects 52% across c and 59% along c, a contrast of 7 points.", "Between 0.5 and 5 eV, a small sphere of it in water absorbs with its most prominent peak at 2.29 eV, where its cross-section for each volume is 29 μm² per μm³ and ε is −1.5 + 5.3i for the polarisation that absorbs most. By 5 eV that cross-section has risen further, to 41. The sphere's plasmon needs ε₁ near −3.5 and a small ε₂.", "From 4.67 eV to 4.80 eV, ε₁ is negative for one polarisation and positive for another. But to count as hyperbolic it has to be larger in size than ε₂ in both, and no such range is 0.05 eV wide. Within that stretch it comes nearest at 4.73 eV, where ε is −1.1 + 15i across c and 0.93 + 14i along c."]}, "run_times": {"this_property": ["r²SCAN single point with independent-particle optics (8 atoms, 484 k-points, 82 empty bands): 23 min on 4 vCPUs (AMD EPYC)."]}}